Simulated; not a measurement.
{"formula": "Ca2B5O9Cl·H2O", "space_group": "P1", "property": "relaxed structure and formation energy", "method": {"name": "r²SCAN", "program": "dft", "known_error": "On oxides and halides in our tests, it missed measured formation enthalpies by 0.07 eV per atom and volumes by 1% on average. Its competing phases and elements may have used any of our builds. Put on one zero, their energies agreed within 0.13 meV per atom in nine of ten, but about one magnetic run in fifty ended in another state."}, "notes": ["The hull is built from a list of measured and predicted phases of these elements, in the same method. Most of those were relaxed by a learned potential and then loosely by DFT, which in a few left the potential's cell as it was.", "A label such as Ca1 counts that element's sites, in the structure's order.", "The gap in r²SCAN is typically 20 to 30% too narrow, by our tests."], "structure": {"cell": {"a": 6.292, "b": 6.48, "c": 17.49, "alpha": 84.04, "beta": 79.78, "gamma": 61.06}, "sites": [["Ca", "1a", 0, 0, 0], ["Ca", "1a", 0.0332, 0.4688, 0.152], ["Ca", "1a", 0.2106, 0.9092, 0.6691], ["Ca", "1a", 0.3111, 0.0375, 0.3379], ["Ca", "1a", 0.3616, 0.4742, 0.4852], ["Ca", "1a", 0.704, 0.4557, 0.8187], ["H", "1a", -0.0272, 0.9532, 0.1727], ["H", "1a", 0.4523, 0.9931, 0.8398], ["H", "1a", 0.6468, 0.937, 0.5115], ["H", "1a", 0.7347, 0.8868, 0.8303], ["H", "1a", 0.7218, 0.9881, 0.1545], ["H", "1a", 0.8223, 0.0448, 0.4972], ["B", "1a", 0.1515, 0.4347, 0.8604], ["B", "1a", 0.2361, 0.5876, 0.3276], ["B", "1a", 0.262, 0.4282, 0.7106], ["B", "1a", 0.371, 0.3228, 0.9707], ["B", "1a", 0.465, 0.4745, 0.1938], ["B", "1a", 0.5182, 0.8781, 0.9978], ["B", "1a", 0.5694, 0.4773, 0.0437], ["B", "1a", 0.6096, 0.0303, 0.6662], ["B", "1a", 0.6847, 0.364, 0.3035], ["B", "1a", 0.6819, 0.3642, 0.661], ["B", "1a", 0.7921, 0.4867, 0.5273], ["B", "1a", 0.829, 0.9197, 0.3348], ["B", "1a", 0.8848, 0.5143, 0.3775], ["B", "1a", 0.9066, 0.5894, 0.6365], ["B", "1a", 0.9232, 0.5454, 0.9934], ["O", "1a", 0.0719, 0.8466, 0.3347], ["O", "1a", 0.1112, 0.4459, 0.7863], ["O", "1a", 0.109, 0.6049, 0.6568], ["O", "1a", 0.1365, 0.4593, 0.3834], ["O", "1a", 0.151, 0.507, 0.0131], ["O", "1a", 0.2571, 0.5209, 0.2469], ["O", "1a", 0.3487, 0.1025, 0.9827], ["O", "1a", 0.3636, 0.1852, 0.6813], ["O", "1a", 0.3702, 0.3801, 0.8838], ["O", "1a", 0.4293, 0.7203, 0.0112], ["O", "1a", 0.434, 0.4641, 0.1198], ["O", "1a", 0.4649, 0.546, 0.3472], ["O", "1a", 0.4588, 0.4823, 0.7173], ["O", "1a", 0.5899, 0.3029, 0.9918], ["O", "1a", 0.6038, 0.8563, 0.8216], ["O", "1a", 0.6274, 0.4464, 0.5814], ["O", "1a", 0.6617, 0.0723, 0.4888], ["O", "1a", 0.6641, 0.1416, 0.3153], ["O", "1a", 0.6649, 0.81, 0.6475], ["O", "1a", 0.6823, 0.4223, 0.2175], ["O", "1a", 0.7402, 0.7616, 0.3493], ["O", "1a", 0.7581, 0.4841, 0.4533], ["O", "1a", 0.7612, 0.8058, 0.9967], ["O", "1a", 0.7793, 0.1035, 0.6664], ["O", "1a", 0.8198, 0.4242, 0.0506], ["O", "1a", 0.871, 0.4026, 0.6806], ["O", "1a", 0.904, 0.3459, 0.3236], ["O", "1a", 0.8998, 0.9033, 0.1389], ["O", "1a", 0.9494, 0.467, 0.9142], ["O", "1a", 0.9575, 0.5397, 0.5503], ["Cl", "1a", 0.0408, 0.9708, 0.835], ["Cl", "1a", 0.2143, 0.9561, 0.5041], ["Cl", "1a", 0.3512, 1.0015, 0.1783]], "relaxed_in": "r²SCAN", "before_relaxation": {"source": "a measured one from the Crystallography Open Database", "space_group": "P1", "cell": {"a": 6.313, "b": 6.476, "c": 17.49, "alpha": 84.03, "beta": 79.65, "gamma": 60.94}, "sites": [["Ca", "1a", 0, 0, 0], ["Ca", "1a", 0.0289, 0.4703, 0.154], ["Ca", "1a", 0.2127, 0.9016, 0.6698], ["Ca", "1a", 0.3096, 0.0356, 0.3386], ["Ca", "1a", 0.3607, 0.4703, 0.4873], ["Ca", "1a", 0.7038, 0.4512, 0.8204], ["H", "1a", 0.0339, 0.9303, 0.162], ["H", "1a", 0.4049, 0.9593, 0.834], ["H", "1a", 0.5919, 0.9553, 0.509], ["H", "1a", 0.7269, 0.8793, 0.833], ["H", "1a", 0.7289, 0.9713, 0.155], ["H", "1a", 0.8219, 0.0453, 0.484], ["B", "1a", 0.1522, 0.4318, 0.8611], ["B", "1a", 0.2341, 0.5891, 0.3283], ["B", "1a", 0.2684, 0.4161, 0.7117], ["B", "1a", 0.3684, 0.3274, 0.9718], ["B", "1a", 0.4651, 0.4725, 0.1945], ["B", "1a", 0.5143, 0.8831, 0.9999], ["B", "1a", 0.5679, 0.4811, 0.0445], ["B", "1a", 0.6136, 0.0161, 0.6679], ["B", "1a", 0.6826, 0.3671, 0.3046], ["B", "1a", 0.6876, 0.3515, 0.6614], ["B", "1a", 0.7936, 0.4816, 0.5279], ["B", "1a", 0.8267, 0.9213, 0.336], ["B", "1a", 0.8835, 0.5155, 0.3786], ["B", "1a", 0.9126, 0.5752, 0.6378], ["B", "1a", 0.9207, 0.5496, 0.9939], ["O", "1a", 0.0689, 0.8488, 0.335], ["O", "1a", 0.1144, 0.438, 0.7871], ["O", "1a", 0.1169, 0.5902, 0.6567], ["O", "1a", 0.1343, 0.4606, 0.3844], ["O", "1a", 0.1473, 0.5155, 0.0135], ["O", "1a", 0.2565, 0.5194, 0.2479], ["O", "1a", 0.3437, 0.109, 0.9864], ["O", "1a", 0.3692, 0.1704, 0.6841], ["O", "1a", 0.3696, 0.379, 0.8847], ["O", "1a", 0.4251, 0.7262, 0.0135], ["O", "1a", 0.4338, 0.4632, 0.1207], ["O", "1a", 0.4619, 0.5507, 0.3478], ["O", "1a", 0.4643, 0.4706, 0.7181], ["O", "1a", 0.5878, 0.3089, 0.9916], ["O", "1a", 0.5922, 0.8536, 0.8265], ["O", "1a", 0.6305, 0.4383, 0.582], ["O", "1a", 0.6511, 0.0669, 0.4932], ["O", "1a", 0.66, 0.1445, 0.3183], ["O", "1a", 0.6695, 0.794, 0.6523], ["O", "1a", 0.6817, 0.4188, 0.2183], ["O", "1a", 0.7371, 0.7648, 0.3511], ["O", "1a", 0.7569, 0.4836, 0.4542], ["O", "1a", 0.7578, 0.8103, 0.9968], ["O", "1a", 0.7836, 0.0906, 0.6656], ["O", "1a", 0.8176, 0.4279, 0.0515], ["O", "1a", 0.88, 0.3854, 0.6806], ["O", "1a", 0.9019, 0.3493, 0.3238], ["O", "1a", 0.9118, 0.9041, 0.1402], ["O", "1a", 0.9489, 0.467, 0.9148], ["O", "1a", 0.9593, 0.5333, 0.5512], ["Cl", "1a", 0.038, 0.9666, 0.8354], ["Cl", "1a", 0.2117, 0.9517, 0.5047], ["Cl", "1a", 0.3559, 0.9994, 0.1798]]}}, "values": {"formation_energy_eV_per_atom": -2.577, "energy_above_hull_meV_per_atom": 0, "cohesive_energy_eV_per_atom": 6.05, "band_gap_eV": 5.95, "gap_is_direct": false, "least_direct_gap_eV": 6.04, "density_g_per_cm3": 2.69, "volume_Å3_per_atom": 10.23, "magnetic_order": "none", "dimensions_of_bonding": 3, "is_polar": true, "nearest_neighbours_Å": {"H–O": 0.96, "B–O": 1.35, "H–Cl": 2.25, "Ca–O": 2.36}, "neighbours": {"Ca1": "8 O at 2.39 to 3.13 Å and 1 Cl at 2.87 Å", "Ca2": "7 O (6 at 2.43 to 2.52 and 1 at 3.09 Å) and 1 Cl at 2.75 Å [1 more O at 3.45 Å]", "Ca3 and Ca4": "6 O at 2.38 to 2.86 Å and 2 Cl at 2.78 to 2.91 Å [1 more O at 3.18 to 3.25 Å]", "Ca5 and Ca6": "6 O at 2.36 to 2.51 Å and 1 Cl at 2.83 Å [1 more O at 3.13 to 3.16 Å]", "H1": "1 O at 0.97 Å, facing 1 Cl at 2.57 Å (O–H···Cl 142°)", "H2 and H3": "1 O at 0.96 Å, facing 1 O at 2.44 to 2.48 Å (O–H···O 125 to 131°)", "H4, H5 and H6": "1 O at 0.97 to 0.98 Å, facing 1 Cl at 2.25 to 2.27 Å (O–H···Cl 151 to 173°)", "B1, B5, B6, B8, B11 and B12": "3 O at 1.35 to 1.38 Å", "B2, B3, B4, B7, B9, B10, B13, B14 and B15": "4 O at 1.43 to 1.53 Å", "O1, O2, O3, O6, O7, O8, O9, O10, O11, O14, O16, O18, O19, O20, O21, O22, O23, O24 and O30": "2 B at 1.35 to 1.53 Å (113 to 133° apart) and 1 Ca at 2.38 to 2.57 Å", "O4, O13 and O25": "2 B at 1.46 to 1.47 Å (115° apart) and 2 Ca at 2.49 to 2.60 Å", "O5, O12, O26, O27 and O29": "2 B at 1.38 to 1.48 Å (116 to 120° apart) and 2 Ca (1 at 2.41 to 2.50 and 1 at 2.84 to 3.13 Å)", "O15 and O17": "2 H at 0.96 to 0.97 Å (106° apart) and 1 Ca at 2.36 to 2.37 Å", "O28": "2 H at 0.97 and 0.98 Å (107° apart) and 2 Ca at 2.49 and 2.52 Å (Ca–O–Ca 109°)", "Cl1 and Cl2": "1 H at 2.26 to 2.27 Å (bonded to another atom) and 3 Ca at 2.83 to 2.91 Å", "Cl3": "1 H at 2.25 Å (bonded to another atom) and 2 Ca at 2.75 and 2.78 Å (Ca–Cl–Ca 96°)"}, "shortest_distances_of_other_pairs_Å": {"Ca–B": 2.91}, "lowest_mixture_of_other_formulas": [{"formula": "Ca2B5O9Cl", "space_group": "Pnn2", "share_of_atoms": 0.652, "formation_energy_eV_per_atom": -2.842, "structure_is_from": "the Materials Project"}, {"formula": "CaB3O4(OH)3", "space_group": "P2_1/c", "share_of_atoms": 0.228, "formation_energy_eV_per_atom": -2.289, "structure_is_from": "the Materials Project"}, {"formula": "CaCl2·4H2O", "space_group": "P-1", "share_of_atoms": 0.087, "formation_energy_eV_per_atom": -1.406, "structure_is_from": "the Materials Project"}, {"formula": "CaB8O11(OH)4", "space_group": "P2_1", "share_of_atoms": 0.033, "formation_energy_eV_per_atom": -2.362, "structure_is_from": "the Materials Project"}], "energy_above_that_mixture_meV_per_atom": -2}, "measured": ["Measured at an unlisted temperature: a = 6.313 Å, b = 6.476 Å, c = 17.490 Å, α = 84.03°, β = 79.65° and γ = 60.94° (Wan and Ghose, American Mineralogist 68, 604, 1983; COD 9000882). The relaxed volume is 0.1% smaller. In the measured cell, the relaxed fractional coordinates put every atom but H within 0.10 Å of its measured place, and every H within 0.48 Å. A measured place of H is often rough, above all where it was found with X-rays, which hardly see H and put it too near the atom that it is bonded to.", "Measured on Ca2B5O9Cl(H2O) (hilgardite-4M, Cc): density 2.676 g/cm³ (single crystal, calculated from X-ray cell, X-ray diffraction).", "Measured on Ca2B5O9Cl(H2O) (hilgardite-4M, Cc): density 2.71 g/cm³ (measured specific gravity).", "Measured on Ca2B5O9Cl(H2O) (hilgardite, Cc): density 2.71 g/cm³.", "Measured: volume 10.25 Å³/atom (diffraction)."], "notes_on_the_results": {"notes": ["DFT reaches this structure both by itself and after a learned potential has taken the relaxation's first steps. No distortion of lower symmetry was looked for, except any that an order of spins or orbitals brings, so the crystal may be unstable against one.", "Through its 6 to 8 O and 1 to 2 Cl, each Ca shares edges with 1 to 2 Ca and 2 to 4 B, and corners with 1 to 4 Ca and 6 B. Through its 3 to 4 O, each B shares edges with 0 to 3 Ca, and corners with 1 to 5 Ca and 3 to 4 B (B–O–B 113 to 133°).", "The formation energy is relative to fcc Ca, H₂ molecules, α-rhombohedral B, O₂ molecules and Cl₂ molecules.", "Another structure of this formula, a measured one (COD 9000683) in space group Cc, lies 1 meV per atom above the crystal, which counts as a tie, and has nearly the same volume.", "The relaxed crystal is itself among the listed phases, one from the Materials Project, and the Materials Project or the COD lists a sample in its space group.", "No moments survive from a start with parallel spins.", "The band gap is indirect, from the zone-boundary point k = (0.5, 0.5, 0) to Γ. The least direct gap lies at Γ. Here k is in the reciprocal axes of the conventional cell."]}, "run_times": {"relaxation_and_ground_state": ["The learned potential PET-MAD, first guess at the structure, which DFT may not use (60 atoms): 38 s on 4 vCPUs (Intel Xeon).", "r²SCAN single point, 3 runs (60 atoms): from 27 s to 34 s (both of those: 24 k-points, spin-polarised) on 16 vCPUs (AMD EPYC), summing to 94 s.", "r²SCAN relaxation, 3 runs (60 atoms): from 21 s (12 k-points, 6 steps) to 54 s (24 k-points, 10 steps) on 16 vCPUs (AMD EPYC), summing to 2.1 min.", "r²SCAN single point with band energies, 2 runs (60 atoms, 24 k-points): 27 s (bands at 29 k-points) and 73 s (bands at 75 k-points) on 16 vCPUs (AMD EPYC).", "Together these used 87 vCPU-minutes."]}}